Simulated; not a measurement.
{"formula": "SrGa4O7", "space_group": "Pmn2_1", "property": "lattice thermal conductivity", "of": {"temperature_K": 600}, "method": {"name": "the phonons' Boltzmann equation with three-phonon, four-phonon and isotope scattering, and wave-like tunnelling between branches, on forces from r²SCAN", "program": "The DFT code, phono3py 4.13 and FourPhonon 1.3, with our own scripts for the force constants", "known_error": "In our tests near 300 K, some in PBEsol, crystals that were too anharmonic for this method or had imaginary modes came out at 0.3 to 4 times the measured value."}, "notes": ["The crystal is taken as perfectly ordered, and any mixing of its elements on one kind of site, as in a solid solution, would usually lower the conductivity, and greatly if their masses differ widely.", "An element's sites are numbered in the order in which the structure lists them.", "Wavevectors q are in the reciprocal axes of the conventional cell.", "The remaining notes are on the crystal's structure and ground state.", "The gap in r²SCAN is typically 20 to 30% too narrow, by our tests."], "caution": "Some of these results are doubtful; see the notes after them.", "values": {"conductivity_W_per_m_K": null}, "structure": {"cell": {"a": 13.11, "b": 5.213, "c": 4.961}, "sites": [["Sr", "2a", 0, 0.1319, 0], ["Ga", "4b", 0.1172, 0.6696, 0.4585], ["Ga", "4b", 0.2486, 0.1816, 0.4442], ["O", "2a", 0, 0.8133, 0.3396], ["O", "4b", 0.1253, 0.7394, 0.8201], ["O", "4b", 0.1277, 0.3323, 0.3628], ["O", "4b", 0.2316, 0.8429, 0.317]], "relaxed_in": "r²SCAN", "starting_structure": "a calculated one from the Alexandria database"}, "ground_state": {"method": "r²SCAN", "program": "dft", "energy_above_hull_meV_per_atom": 67, "magnetic_order": "none"}, "notes_on_the_results": {"notes": ["The conductivity isn't settled, since at 600 K the calculated widths of its phonons are on average 9.5% of their frequencies, and we trust this perturbation theory only up to 8%. Without four-phonon scattering, whose calculated rates are unsure once they are so high, the mean width would be 6.3%. The fitted force constants give no imaginary phonon.", "The solution itself came to 0.91 W/(m K), as a mean over directions. That and the figures below may be far off, and count as no values. In our tests, crystals that were too anharmonic mostly came out at 0.4 to 0.9 times their measured conductivities, but CuI at 4 times. The force constants were fitted to the forces in 70 randomly displaced supercells, with Born charges found by perturbation theory with r²SCAN.", "By direction, the solution came to 0.94 W/(m K) along a, 0.87 along b and 0.92 along c.", "The heat capacity is 2.69 MJ/(m³ K). In displacements as large as classical thermal motion's, the cubic forces are 24% of the harmonic ones. The strongest bonds set that figure, which says little of a loosely held atom. Over all the modes, most of which carry little heat, the phonons' widths are on average 9.5% of their frequencies, and would be 6.3% without four-phonon scattering. Four-phonon collisions make 26% of the scattering of those that carry the heat.", "Half of the heat is carried by phonons below 95 cm⁻¹, and nine tenths below 523, in a spectrum that reaches 790 and whose widest gap runs from 398 to 495. Half is carried by free paths of over 0.75 nm, in modes that hold 3.9% of the heat capacity. Half is carried by phonons that are faster than 1.7 km/s, and half by those that live longer than 0.54 ps. These medians follow whichever modes still carry the heat, so more scattering can raise them.", "By frequency, in steps of 100 cm⁻¹ from zero, the shares of the heat are 51, 14, 15, 9, 0, 3 and 6%, with 2% above 700. By branch, counted from the lowest at each wavevector, the first 6 carry 8, 14, 12, 4, 6 and 1%, and the other 66 together 55%.", "These are the 8 modes with the largest shares of the heat on this mesh of 243 wavevectors, each with its number of equivalent wavevectors, its frequency, speed and lifetime, and their joint share: branch 3 at q = (0, 1/9, 0), ×2, 28 cm⁻¹, 3.9 km/s, 6.0 ps, 4.3%; branch 3 at q = (0, 0, 1/9), ×2, 37 cm⁻¹, 4.6 km/s, 3.2 ps, 3.4%; branch 2 at q = (1/3, 1/9, 1/9), ×8, 33 cm⁻¹, 2.3 km/s, 2.7 ps, 2.3%; branch 5 at q = (1/3, 0, 1/9), ×4, 49 cm⁻¹, 3.3 km/s, 1.9 ps, 2.0%; branch 3 at q = (0, 1/9, 1/9), ×4, 40 cm⁻¹, 3.6 km/s, 1.7 ps, 2.0%; branch 2 at q = (1/3, 1/9, 0), ×4, 27 cm⁻¹, 2.4 km/s, 2.7 ps, 1.4%; branch 5 at q = (1/3, 1/9, 1/9), ×8, 54 cm⁻¹, 3.1 km/s, 0.89 ps, 1.4%; branch 2 at q = (1/3, 0, 1/9), ×4, 28 cm⁻¹, 2.4 km/s, 2.6 ps, 1.4%. The modes nearest Γ also stand for the longer waves that the mesh misses, so their shares, and those of the lowest frequencies, depend on the mesh. The four-phonon rates are sampled at random, so the lifetime and share of a mode that is scattered mostly that way can be far off.", "It would be 16% higher without four-phonon scattering, the same with one isotope of each element, and the same by relaxation times. Tunnelling between modes gives 61% of it, or 0.55 W/(m K), which is left out of the shares of the heat above. Our own correction for the longest sound waves, which phono3py's mesh samples poorly, gives 4% of the conductivity. In grains of 100 nm, whose walls scatter every phonon, it is 0.90 W/(m K), or 99% as much. That includes 0.55 W/(m K) of tunnelling, which was calculated again with the walls' scattering added to the modes' widths. Of the heat in those grains, tunnelling aside, half is carried below 102 cm⁻¹ and nine tenths below 531, and the lowest three branches carry 33%. With tunnelling, the conductivity within such a grain is 0.93 W/(m K) along a, 0.85 along b and 0.91 along c. Tunnelling isn't calculated again for the mean values without four-phonon scattering and with one isotope of each element, but is held at 0.55 W/(m K).", "By the fitted force constants, the lowest optical mode at Γ is 47 cm⁻¹, moving the atoms mostly along b, with 68% of its kinetic energy on Ga (40% on Ga2 and 27% on Ga1) and 28% on O (14% on O2); and the lowest mode of the waves that double the cell, at q = (1/2, 0, 0), is 25 cm⁻¹, moving the atoms mostly along b, with 56% of its kinetic energy on Ga (29% on Ga2 and 27% on Ga1), 23% on O and 21% on Sr. Under 40 cm⁻¹ the fit can be off by tens of cm⁻¹, and can hide a weak instability. A mode can be low because its atoms are heavy, so these shares needn't show which atom is held most loosely.", "At 600 K its phonons are strongly damped. Heat then also shifts their frequencies, which is left out, and can change the value by a third or more.", "A separate calculation of its harmonic spectrum, by frozen waves, found no imaginary mode at its own wavevectors.", "The remaining notes are on the crystal's structure and ground state.", "Another structure of this formula, a measured one (COD 2002229) in space group C2/c, lies 63 meV per atom below the crystal."]}, "run_times": {"this_property": ["Drawing of randomly displaced supercells: 2 s on 4 vCPUs (AMD EPYC).", "r²SCAN single point, 72 runs: from 8 s (72 atoms, 4 k-points) to 34 s (120 atoms, 2×2×2 k-mesh) on 16 vCPUs, summing to 18 min.", "r²SCAN single point, 2 runs (72 atoms, 3 k-points): 19 s each on 4 vCPUs (AMD EPYC).", "r²SCAN DFPT permittivity and Born charges with their ground state (24 atoms, 32 k-points, further k-points of its own for the field's response): 31 s on 16 vCPUs (AMD EPYC).", "phono3py and FourPhonon, phonon Boltzmann transport with three-phonon scattering and randomly sampled four-phonon processes, after a fit of force constants to given forces (24 atoms, 243 three-phonon q-points): 7.7 min on 16 vCPUs (Intel Xeon).", "Together these used 7.0 vCPU-hours."]}}